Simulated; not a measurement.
{"formula": "LiCl", "space_group": "Fm-3m", "property": "relaxed structure and ground state", "method": {"name": "SCAN", "program": "VASP 6.6.1", "in_general": "The crystal is relaxed with density functional theory in VASP, a plane-wave PAW code, using SCAN, a meta-GGA functional, with spin. DFT starts from a learned potential's guess (PET-MAD or PET-OMat) where that lies near the starting structure, and from the starting structure too where the guess goes far. A few collinear magnetic orders are tried wherever a moment survives, and the relaxation keeps the starting symmetry unless such an order lowers it. All this is at 0 K, for perfectly ordered crystals, without zero-point energy, spin–orbit coupling, a Hubbard U or long-range dispersion forces. VASP gives the energies, forces and stresses, and our own optimiser moves the atoms and the cell, with the stress corrected for the finite cutoff."}, "values": {"volume_Å3_per_atom": 16.62, "density_g_per_cm3": 2.12, "formation_energy_eV_per_atom": -2.102, "band_gap_eV": 7.33, "least_direct_gap_eV": 7.33, "magnetic_order": "none"}, "structure": {"cell": {"a": 5.104}, "sites": [["Li", "4a", 0, 0, 0], ["Cl", "4b", 0.5, 0.5, 0.5]], "relaxed_in": "SCAN", "starting_structure": "a measured one from the Crystallography Open Database", "before_relaxation": {"space_group": "Fm-3m", "cell": {"a": 5.143}, "sites": [["Li", "4a", 0, 0, 0], ["Cl", "4b", 0.5, 0.5, 0.5]]}}, "measured": ["Measured at an unlisted temperature: a = 5.143 Å (Physikalische Zeitschrift 24, 209, 1923; COD 1010326). Cells that old were often given in kX units, and so may be 0.2% too short. The relaxed volume is 2.3% smaller."], "notes_on_the_results": {"notes": ["Relaxed LiCl: space group Fm-3m, 2 atoms in the primitive cell, 16.62 Å³ per atom, 2.12 g/cm³", "Neighbours: Li has 6 Cl at 2.55 Å [LiCl₆ octahedron]. Cl has 6 Li at 2.55 Å. The shortest Li–Li distance is 3.61 Å.", "Formation energy: −2.102 eV per atom, from bcc Li (space group Im-3m) and Cl₂ molecules.", "Magnetism: no moments survive from a start with parallel spins.", "Band gap (SCAN): 7.33 eV, direct, at Γ."]}, "run_times": {"this_calculation": ["VASP, SCAN single point, 2 runs (2 atoms): 20 s (5×5×5 k-mesh, spin-polarised, light settings) and 23 s (8×8×8 k-mesh) on 4 vCPUs (AMD EPYC).", "The learned potential PET-OMat, finite-difference Hessian to precondition DFT's relaxation (2 atoms): 8 s on 4 vCPUs (AMD EPYC).", "VASP, SCAN relaxation (2 atoms, 5×5×5 k-mesh, 3 steps): 50 s on 4 vCPUs (AMD EPYC).", "VASP, SCAN single point with band energies (2 atoms, 7×7×7 k-mesh, bands at 81 k-points): 57 s on 4 vCPUs (AMD EPYC).", "Together these used 11 vCPU-minutes."]}}